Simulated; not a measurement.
{"material": "amorphous Si₉₄H₆ at 2.192 g/cm³", "family": "covalent amorphous films", "design": {"base": "Si", "second": "H", "second_percent": 6, "third": null, "third_percent": 0, "fourth": null, "fourth_percent": 0, "packing": 95}, "nominal_atomic_percent": {"H": 6.0, "Si": 94.0}, "method": "One cell of this glass, which learned potentials quenched from the melt and DFT then relaxed. One cell's values scatter about the glass's. Springs hindered gas molecules from forming while it was hot, and where there is Si they also hinder any O from bonding to C or H. The density is an input. So fast a quench leaves far more dangling bonds than a real film has, and the composition may really crystallise or unmix. VASP then calculated the cells in r²SCAN+rVV10 at one k-point, without spin. A cell counts as relaxed if no force is over 0.15 eV/Å. A learned potential proposes how the ions follow a strain or a field, and directions in which it slides are pinned. That can leave one cell's modulus a fifth too high. The moduli are Voigt's averages, an upper bound. Neighbours are counted within 0.4 Å of the sum of their covalent radii but not across four-membered rings, and their means are over the atoms other than hydrogen. The mean bond length averages each kind of bond's median, and leaves out bonds to hydrogen. The formation energy is from the elements' crystals and molecules, whose runs had their own cutoff and k-meshes, with no correction. The electrons' responses are plain r²SCAN's. The spectrum is of independent electrons on a finer mesh, with the empty bands raised by HSE06's shift. The index is at 633 nm, from ε∞ in a finite field, with that spectrum's dispersion. A defect's absorption can pull a cell's index below √ε∞.", "check_against_measurements": {"summary": "Against measurements on deposited films, at their measured densities, this method's mean error, and its root-mean-square error in a change, were: Young's modulus 15% high and 31% (9 cases, and 4 with no value); index 31% high and 76% (10 cases, and 7 with no value); dielectric constant κ 4% low and 23% (13 cases, and 1 with no value). Over amorphous materials of all sorts, they were 1% high and 2% for 50 bond lengths, and 1% high and 13% for 53 coordination numbers. The index did no better than predicting no change. No formation energy or thermal conductivity was compared.", "properties": {"Young's modulus": {"bar": "missed, with an error in a change of 31%, against a bar of 22% and 143% for predicting no change", "least_change_taken_as_resolved": "37%"}, "dielectric constant κ": {"bar": "missed, with an error in a change of 23%, against a bar of 15% and 40% for predicting no change", "least_change_taken_as_resolved": "27%"}, "mean bond length": {"bar": "missed, with an error in a change of 2.7% among films, against a bar of 2% and 22% for predicting no change", "least_change_taken_as_resolved": "4%"}, "mean coordination number": {"bar": "missed, with an error in a change of 13% (15% among films), against a bar of 10% and 69% for predicting no change", "least_change_taken_as_resolved": "17%"}}, "failed": {"refractive index": "an error in a change of 76%, against a bar of 3.5% and 18% for predicting no change"}}, "atoms_in_the_cell": {"H": 6, "Si": 97}, "density_g_per_cm3": 2.192, "youngs_modulus_gpa": 115.107, "mean_coordination": 3.979, "mean_bond_length_angstrom": 2.379, "formation_energy_ev_per_atom": 0.246, "pressure_gpa": -2.173, "bulk_modulus_gpa": 67.6, "shear_modulus_gpa": 47.322, "hse06_gap_between_levels_at_gamma_ev": 0.29, "failures": ["It gave no response to a field. Its gap in r²SCAN is under 0.25 eV, which is too narrow for a finite field."], "structure_from_the_learned_potential": {"cubic_cell_side_angstrom": 12.741, "positions_angstrom": {"H": [[11.884, 3.598, 6.799], [10.68, 8.629, 12.281], [10.33, 8.948, 9.963], [11.313, 5.751, 7.641], [9.786, 4.054, 6.966], [7.211, 5.909, 5.319]], "Si": [[11.161, 2.88, 3.453], [6.873, 12.076, 2.233], [8.797, 0.096, 3.451], [3.061, 8.604, 2.117], [7.629, 10.665, 9.15], [2.445, 9.588, 5.815], [5.553, 1.413, 11.42], [5.511, 2.504, 2.462], [1.935, 11.657, 4.839], [9.349, 1.815, 0.065], [0.401, 2.868, 6.476], [11.334, 11.243, 6.977], [9.057, 11.963, 7.609], [1.792, 7.059, 11.516], [4.087, 7.492, 7.885], [12.569, 6.055, 12.424], [5.912, 3.331, 4.677], [9.652, 9.527, 3.576], [2.198, 4.317, 6.108], [3.909, 3.64, 1.165], [11.541, 8.293, 9.378], [7.24, 4.823, 0.093], [5.665, 11.834, 6.071], [5.831, 6.5, 6.484], [0.754, 7.929, 6.189], [11.435, 8.844, 7.026], [8.024, 10.99, 11.522], [11.661, 11.649, 0.902], [1.723, 5.496, 9.716], [8.621, 3.228, 7.396], [12.569, 4.58, 1.439], [2.892, 12.179, 10.73], [10.501, 7.221, 0.013], [0.534, 6.839, 4.067], [10.025, 12.353, 12.034], [3.479, 9.799, 7.955], [1.116, 1.558, 8.265], [11.656, 5.19, 3.545], [3.476, 2.123, 8.336], [7.317, 8.155, 1.817], [7.471, 8.348, 8.716], [2.381, 5.359, 4.064], [7.465, 5.128, 4.04], [3.539, 2.568, 11.895], [2.754, 12.255, 2.696], [10.797, 11.515, 3.135], [11.253, 0.516, 10.072], [10.972, 6.008, 9.075], [4.602, 0.429, 9.482], [6.282, 12.199, 12.633], [12.669, 1.579, 4.602], [7.1, 4.999, 8.036], [0.081, 2.255, 10.293], [6.034, 6.388, 2.709], [0.808, 8.015, 1.993], [0.08, 12.115, 8.61], [3.761, 7.393, 0.166], [1.628, 1.208, 11.768], [7.747, 2.939, 1.552], [1.736, 10.607, 9.472], [8.637, 6.363, 9.317], [5.565, 4.956, 9.766], [9.584, 7.647, 2.147], [4.003, 8.662, 4.329], [1.453, 1.495, 2.817], [7.353, 10.0, 3.169], [7.317, 8.324, 6.369], [0.233, 0.892, 0.91], [9.388, 1.326, 8.762], [4.284, 10.942, 12.162], [5.418, 11.289, 8.322], [4.0, 2.73, 6.105], [7.737, 2.194, 5.525], [9.585, 8.119, 5.53], [12.379, 4.644, 10.444], [2.596, 10.609, 1.026], [7.84, 12.623, 5.68], [11.38, 2.571, 1.092], [12.272, 12.07, 4.937], [4.503, 6.407, 4.473], [8.919, 2.467, 3.553], [8.734, 2.416, 10.653], [0.403, 9.856, 0.402], [5.475, 7.391, 9.721], [5.982, 9.763, 5.011], [5.099, 5.554, 0.785], [2.068, 6.293, 7.519], [5.105, 8.76, 11.6], [9.617, 6.205, 3.976], [3.892, 0.445, 5.253], [6.75, 3.431, 11.064], [1.929, 3.798, 2.339], [4.899, 0.331, 3.069], [8.442, 6.626, 11.687], [7.35, 8.708, 12.285], [0.639, 9.014, 10.838], [3.462, 3.905, 9.902]]}}, "structure_relaxed_by_dft": {"cubic_cell_side_angstrom": 12.741, "positions_angstrom": {"H": [[11.852, 3.566, 6.823], [10.689, 8.617, 12.283], [10.321, 8.976, 9.974], [11.331, 5.776, 7.618], [9.767, 4.078, 6.9], [7.277, 5.837, 5.35]], "Si": [[11.159, 2.844, 3.469], [6.85, 12.076, 2.245], [8.793, 0.105, 3.427], [3.085, 8.651, 2.161], [7.627, 10.649, 9.146], [2.465, 9.591, 5.819], [5.579, 1.403, 11.406], [5.498, 2.488, 2.445], [1.937, 11.639, 4.808], [9.372, 1.894, 0.027], [0.391, 2.873, 6.492], [11.328, 11.239, 6.965], [9.052, 11.972, 7.613], [1.751, 7.036, 11.527], [4.104, 7.466, 7.878], [12.493, 5.984, 12.353], [5.869, 3.298, 4.68], [9.661, 9.528, 3.585], [2.177, 4.327, 6.105], [3.906, 3.639, 1.161], [11.522, 8.301, 9.381], [7.206, 4.821, 0.08], [5.655, 11.843, 6.071], [5.855, 6.485, 6.478], [0.778, 7.929, 6.199], [11.452, 8.843, 7.033], [8.016, 10.985, 11.516], [11.657, 11.649, 0.896], [1.73, 5.477, 9.725], [8.63, 3.233, 7.385], [12.559, 4.575, 1.422], [2.884, 12.184, 10.705], [10.472, 7.211, 0.019], [0.547, 6.791, 4.095], [10.006, 12.391, 12.019], [3.506, 9.784, 7.948], [1.132, 1.559, 8.273], [11.669, 5.168, 3.538], [3.492, 2.131, 8.341], [7.292, 8.157, 1.818], [7.449, 8.332, 8.728], [2.407, 5.344, 4.047], [7.504, 5.087, 4.044], [3.554, 2.533, 11.908], [2.738, 12.247, 2.663], [10.795, 11.525, 3.129], [11.241, 0.52, 10.04], [10.965, 6.016, 9.053], [4.617, 0.428, 9.473], [6.278, 12.194, 12.634], [12.677, 1.565, 4.622], [7.073, 4.983, 8.041], [0.085, 2.244, 10.294], [6.063, 6.366, 2.711], [0.809, 8.248, 2.191], [0.078, 12.113, 8.598], [3.705, 7.395, 0.196], [1.625, 1.193, 11.774], [7.738, 2.943, 1.531], [1.745, 10.595, 9.445], [8.626, 6.349, 9.32], [5.574, 4.942, 9.811], [9.559, 7.638, 2.158], [4.03, 8.65, 4.353], [1.465, 1.503, 2.84], [7.362, 10.006, 3.171], [7.32, 8.323, 6.377], [0.25, 0.873, 0.928], [9.319, 1.345, 8.803], [4.279, 10.958, 12.138], [5.426, 11.278, 8.317], [3.972, 2.734, 6.104], [7.718, 2.195, 5.518], [9.602, 8.124, 5.545], [12.356, 4.62, 10.403], [2.6, 10.613, 0.996], [7.85, 12.608, 5.658], [11.385, 2.549, 1.116], [12.279, 12.051, 4.926], [4.527, 6.376, 4.48], [8.905, 2.481, 3.548], [8.994, 2.781, 10.602], [0.412, 9.846, 0.363], [5.442, 7.377, 9.756], [5.996, 9.766, 5.023], [5.077, 5.566, 0.792], [2.081, 6.279, 7.531], [5.052, 8.762, 11.619], [9.638, 6.196, 3.987], [3.868, 0.452, 5.247], [6.818, 3.393, 11.039], [1.918, 3.794, 2.322], [4.875, 0.333, 3.077], [8.409, 6.623, 11.695], [7.316, 8.711, 12.288], [0.647, 9.0, 10.805], [3.471, 3.893, 9.932]]}}, "run_times": ["melt and quenches on learned NEPs in LAMMPS, and an anneal on PET-MAD-S 1.6, 6 runs (102 to 103 atoms): 4,016 to 4,955 s each on 4 vCPUs (AMD EPYC).", "r²SCAN+rVV10 relaxation in VASP, 6 runs (102 to 103 atoms): 247 to 619 s each on 16 vCPUs (AMD EPYC).", "r²SCAN response to a field in VASP, with no result, 3 runs: 35 to 88 s each on 16 vCPUs (AMD EPYC, Intel Xeon).", "r²SCAN+rVV10 elastic constants in VASP, 6 runs (102 to 103 atoms): 446 to 974 s each on 16 vCPUs (AMD EPYC, Intel Xeon).", "HSE06 levels in VASP, 4 runs (102 to 103 atoms): 62 to 459 s each on 16 vCPUs (AMD EPYC).", "r²SCAN optical spectrum in VASP, 4 runs (102 to 103 atoms): 207 to 531 s each on 16 vCPUs (AMD EPYC, Intel Xeon).", "r²SCAN response to a field in VASP (103 atoms): 1,248 s on 16 vCPUs (AMD EPYC).", "r²SCAN+rVV10 force constants in VASP (103 atoms): 535 s on 16 vCPUs (AMD EPYC)."]}